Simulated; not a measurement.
{"formula": "Mg3RhZn", "space_group": "Pmmn", "property": "orbital make-up of the electronic states", "method": {"name": "r²SCAN, with Löwdin's projections of the states", "program": "our DFT code", "known_error": "In our tests on 61 crystals, our DFT code and VASP agreed within 0.05 eV on a centre and 1 point on a share nine times in ten, but another choice of orbitals often changes a share by 10 to 60% of itself, and typically moves a centre by 0.1 eV, or by 0.3 for an early metal's d and 0.7 for a metal's p."}, "notes": ["Our DFT code projects the states on free atoms' orbitals, made orthogonal by Löwdin's method, and our own script averages over energy, so counts and shares are approximate.", "A shell's centre is the mean energy of the middle 80% of its filled states, over all its element's atoms, and its marks are the means around their 10% and 90% points. Its count includes its share of the bonds, so a formally empty shell has one too.", "In our tests against measurement (in arXiv:1505.05245 and arXiv:2007.11150), r²SCAN put the d states of Zn and Cd 1.6 to 3.2 eV too high.", "Energies are from the Fermi level, and states are counted down to −12 eV, or −17 for Zn 3d. A shell may have gaps between its marks, so its centre is a mean and needn't be a level. Weight in a distant band can pull a mark far out, and the centre too.", "Densities of states are of both spins, and are converged to about 5%, except beside narrow peaks and in dips. Those at the Fermi level are averaged over about 0.1 eV, so beside a steep edge they take in its tail."], "caution": "Some of these results are doubtful; see the notes after them.", "structure": {"origin_choice": 2, "cell": {"a": 4.334, "b": 7.649, "c": 5.449}, "sites": [["Mg", "2a", 0.25, 0.25, 0.2452], ["Mg", "4e", 0.25, 0.055, 0.7166], ["Rh", "2b", 0.25, 0.75, 0.4912], ["Zn", "2b", 0.25, 0.75, 0.0349]], "relaxed_in": "r²SCAN", "starting_structure": "a calculated one from the Alexandria database"}, "values": {"filled_shells": {"Rh 4d": {"electrons_per_atom": 9.0, "centre_eV": -2.26, "lower_mark_eV": -3.3, "upper_mark_eV": -1.2}, "Zn 3d": {"electrons_per_atom": 10.0, "centre_eV": -7.49, "lower_mark_eV": -7.6, "upper_mark_eV": -7.4}}, "states_at_the_fermi_level_per_eV_per_atom": 0.39, "mean_states_per_eV_per_atom_in_ranges_from_the_fermi_level": {"−1.5 to 0 eV": 0.42, "−0.3 to 0 eV": 0.36, "0 to 0.3 eV": 0.43, "0 to 1.5 eV": 0.35}, "shares_at_the_fermi_level_percent": {"Rh 4d": 19, "the rest": 80}, "states_at_the_fermi_level_per_eV_per_atom_of_its_element": {"Rh 4d": 0.38, "Zn 3d": 0.008}}, "ground_state": {"method": "r²SCAN", "program": "our DFT code", "energy_above_hull_meV_per_atom": 75, "magnetic_order": "none"}, "notes_on_the_results": {"notes": ["Within 1.5 eV of the Fermi level the density of states, per eV and atom and averaged over about 0.1 eV, is highest (0.74) at the lower end of that range. Within 1.5 eV of the Fermi level it is lowest (0.23) at the upper end of that range.", "The rest of the states lies in shells that aren't named, such as most elements' outer s, or in no orbital, as between the atoms. At the Fermi level it is so large that the named shells are a poor description. Most metals' empty p shells aren't projected on, so their neighbours' counts and shares take in part of that weight."]}, "run_times": {"this_property": ["Our DFT code, r²SCAN single point with density of states (10 atoms, 280 k-points, 1,620-point k-mesh for the density of states): 29 s on 16 vCPUs (AMD EPYC)."]}}